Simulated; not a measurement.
{"material": "amorphous Si₅₄K₃₀P₁₆ oxide", "nominal_atomic_percent": {"K": 11.41, "O": 61.98, "P": 6.08, "Si": 20.53}, "how_its_cells_were_made": "The learned potential PET-MAD-S 1.6 cooled 6 melts of about 101 atoms (starting temperature 3800 to 4400 K) at 83 to 96 K/ps, with its pressure corrected to DFT's, to 45% of their starting temperature, and then to 300 K in a few ps. VASP, in r²SCAN+rVV10 without spin, then relaxed each glass's atoms and volume at 0 K. Springs kept the hot anions from pairing. So fast a quench leaves more disorder than a real glass has, and the composition may really crystallise or unmix.", "cell": "Number 4 of 6. One cell's values scatter about the glass's.", "atoms_in_the_cell": {"K": 12, "O": 63, "P": 6, "Si": 21}, "structure": {"method": "A learned potential's quench, last relaxed in r²SCAN+rVV10 by our DFT code.", "cubic_cell_side_angstrom": 11.804, "positions_angstrom": {"K": [[6.17, 4.17, 3.26], [0.6, 11.64, 7.92], [4.29, 7.11, 5.29], [10.35, 7.58, 9.64], [9.17, 10.45, 11.41], [2.68, 2.88, 5.36], [4.73, 11.72, 5.68], [0.72, 5.21, 0.54], [0.25, 8.33, 1.69], [2.57, 7.67, 8.97], [9.07, 6.1, 2.98], [5.89, 8.54, 9.48]], "O": [[11.48, 0.42, 5.19], [5.02, 6.75, 1.03], [9.43, 1.63, 6.35], [5.54, 4.25, 11.71], [2.29, 0.23, 5.0], [0.56, 4.36, 7.78], [11.5, 3.07, 5.6], [1.12, 1.43, 0.43], [8.15, 1.44, 2.04], [3.83, 3.74, 9.71], [7.65, 5.87, 0.22], [9.43, 8.98, 4.38], [7.49, 5.86, 7.27], [0.28, 10.68, 0.33], [9.29, 6.81, 5.73], [2.54, 7.2, 1.33], [6.53, 5.43, 9.61], [10.02, 1.96, 3.73], [1.95, 2.4, 8.34], [8.31, 11.02, 5.52], [0.65, 9.93, 4.5], [5.07, 11.57, 3.01], [9.84, 7.31, 0.7], [6.9, 1.59, 7.13], [7.1, 10.03, 3.54], [8.56, 11.45, 7.88], [0.92, 7.56, 4.34], [11.32, 8.51, 6.2], [0.09, 5.58, 3.11], [6.82, 11.07, 1.16], [6.1, 6.79, 3.46], [4.93, 6.55, 7.79], [10.58, 0.85, 1.29], [5.74, 1.7, 1.31], [0.8, 3.7, 10.19], [8.08, 8.2, 10.68], [8.0, 3.62, 10.95], [3.37, 0.86, 1.39], [2.27, 5.4, 4.54], [9.45, 11.24, 3.12], [11.1, 10.27, 9.81], [8.73, 1.93, 9.0], [3.89, 8.19, 11.12], [1.79, 10.62, 10.0], [9.83, 4.68, 7.04], [5.16, 9.06, 2.19], [0.03, 5.67, 5.64], [0.74, 11.8, 2.73], [3.09, 3.3, 0.4], [3.37, 5.76, 11.28], [8.16, 4.53, 4.93], [4.39, 2.25, 3.59], [7.7, 1.02, 11.3], [6.57, 10.04, 7.13], [5.75, 3.97, 7.51], [7.39, 8.04, 1.47], [11.31, 2.18, 8.48], [3.19, 1.34, 10.49], [4.35, 1.76, 8.01], [0.69, 8.49, 10.89], [8.95, 9.14, 7.01], [2.01, 8.73, 6.35], [6.25, 2.3, 9.57]], "P": [[0.58, 3.13, 8.84], [7.99, 10.37, 6.91], [0.89, 5.9, 4.32], [3.65, 7.13, 0.34], [0.87, 8.7, 5.41], [0.57, 9.97, 10.58]], "Si": [[4.57, 1.23, 2.42], [5.99, 10.39, 2.41], [10.59, 1.78, 5.24], [5.95, 7.59, 2.12], [6.91, 4.86, 11.06], [2.7, 1.72, 0.2], [8.46, 1.28, 7.56], [9.74, 8.3, 5.82], [8.57, 5.36, 6.18], [6.08, 5.52, 8.03], [0.31, 0.25, 1.18], [9.59, 0.96, 2.55], [11.32, 4.4, 6.53], [3.32, 2.29, 9.19], [7.06, 0.88, 0.98], [8.57, 10.31, 4.06], [3.99, 4.27, 11.24], [0.96, 11.59, 4.34], [5.83, 2.46, 8.02], [8.32, 7.42, 0.23], [7.72, 2.23, 10.23]]}}, "density": {"method": "The volume that VASP's r²SCAN+rVV10 gave after the learned potential's quench.", "known_error": "It was 4% from the measured density (root mean square) in 45 oxide glasses and dense films.", "g_per_cm3": 2.27}, "thermal_conductivity": {"method": "Calculated by the harmonic theory of Allen and Feldman, in r²SCAN+rVV10 without spin, by our plane-wave PAW DFT code. That relaxed the cell's atoms again at its volume, to 0.003 eV/Å, and found its force constants by perturbation theory, at 500 eV and Γ. They were interpolated to 4×4×4 wavevectors, with the long-ranged forces of the Born charges. A mode's diffusivity sums its couplings to the others by the heat flux, and we gave that sum's delta function a Gaussian's standard deviation of 1.3 meV, which is four spacings of the lower half of the modes. The modes have Bose–Einstein statistics, and the structure is frozen at every temperature. Anharmonicity, the long free paths of sound waves, any electrons' heat and a film's interfaces are left out.", "known_error": "It usually reads low, and it failed its check on films. For about 55 bulk oxide glasses at room temperature, it gave a median 0.8 of the measured value, and 0.65 to 1.1 for eight in ten. About a quarter of those were measured as diffusivities, which we multiplied by our own heat capacities. For 19 oxide and nitride films the median was 0.8 too, but that range was 0.5 to 1.6, and it predicted the changes between one laboratory's films no better than assuming none. In–Zn and In–Ga–Zn oxides read 0.45 to 0.75, and no oxide of Hf or Zr could be checked. Other temperatures are nearly unchecked, and the cold values can be much lower still, as Si₃N₄'s was at 100 K.", "cautions": ["Some of these results are doubtful; see the notes after them."], "at_300_k_w_per_m_k": 0.582, "along_x_y_and_z_at_300_k_w_per_m_k": [0.567, 0.624, 0.556], "by_temperature_w_per_m_k": {"100 K": 0.342, "150 K": 0.436, "200 K": 0.5, "250 K": 0.546, "300 K": 0.582, "400 K": 0.633, "500 K": 0.667, "600 K": 0.689}, "notes_on_the_results": {"cautions": ["In this cell, some interpolated modes away from Γ are imaginary, and are left out."]}}, "dielectric_response": {"method": "Perturbation theory in r²SCAN+rVV10 by our DFT code, on a shifted 2×2×2 mesh, with the ions' part from the harmonic modes at Γ. One soft mode can dominate that part in a cell.", "known_error": "These weren't themselves checked against measurements. In 356 oxide cells both constants were a median 2% above those of a method in VASP, whose static constant erred by about 25% against measured oxides. That one was 1.6 to 1.8 times too high for five of nine films with much La or Zr, and only 0.4 to 0.6 of the four highest measured constants, those of Nb₂O₅, SrTa₂O₆, LaLuO₃ and a bismuth borate.", "electronic_dielectric_constant": 2.16, "static_dielectric_constant": 6.12, "mean_born_charges_e": {"K": 1.17, "O": -1.56, "P": 3.19, "Si": 3.11}}, "run_times": ["r²SCAN+rVV10 relaxation, perturbation theory with a field and Allen–Feldman sums in our DFT code (102 atoms): 563 s on 16 vCPUs (AMD EPYC)."]}